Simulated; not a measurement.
{"formula": "PtRhTe6", "space_group": "R-3", "property": "optical response and colour of a metal", "method": {"name": "r²SCAN+rVV10", "program": "dft", "known_error": "In our tests on 21 metals, its reflectance near 633 nm missed the measured one by 4 percentage points in the median, but by 19 to 28 in copper, TiN and AuAl₂, and in an earlier test by 38 in VN."}, "notes": ["The spectrum is that of independent particles, without local fields or spin–orbit coupling. The free electrons' damping isn't calculated, but taken as 0.1 eV. The transitions between bands are smeared by 0.1 eV, and their lifetimes, which would smooth peaks and dips, are left out.", "A reflectance is a flat surface's at normal incidence, and the colour is that of its mirror reflection in daylight. They and ε are means over polarisations. The film is free-standing and has that mean ε, and the sunlight is AM1.5G. The sphere is far smaller than the wavelength, and a value for a range is a mean over photon energy.", "The lowest plasmon is taken as the first energy at which ε₁ rises through zero with an ε₂ under 2, or under 5 if that zero is sharp. The strongest peak of energy loss can lie far higher. Over 8 eV ε₁ often grazes zero, so the plasmon can be many eV wide, and another zero could have counted. Its energy hasn't been tested against measurement."], "structure": {"cell": {"a": 6.585, "c": 16.07}, "sites": [["Pt", "3a", 0, 0, 0], ["Rh", "3b", 0, 0, 0.5], ["Te", "18f", 0.0049, 0.303, 0.2495]], "relaxed_in": "r²SCAN+rVV10", "starting_structure": "a calculated one from the Alexandria database"}, "values": {"unscreened_plasma_energy_of_free_electrons_eV": 3.8, "least_unscreened_plasma_energy_over_polarisations_eV": 3.16, "polarisation_of_plasmon_and_onset": "along c", "lowest_plasmon_eV": 17.98, "interband_onset_eV": null, "reflectance_percent": {"450 nm": 64, "550 nm": 64, "633 nm": 62, "650 nm": 62}, "permittivity_at_633_nm": {"ε1": 0.0, "ε2": 30}, "interband_ε2": {"0.5 eV": 50, "0.75 eV": 39, "1 eV": 44, "1.25 eV": 39, "1.5 eV": 34, "2 eV": 30, "3 eV": 17, "5 eV": 4.8}, "plasmonic_quality_−ε1/ε2_at_633_nm": 0.0, "colour_CIELAB": {"L*": 83, "a*": 1, "b*": -1, "C*": 1}, "sunlight_absorbed_by_an_opaque_piece_percent": 37, "daylight_through_a_10_nm_film_percent": 15, "width_of_hyperbolic_range_eV": 0.0, "absorption_of_a_small_sphere_in_water_um2_per_um3": {"400 to 700 nm": 11, "700 to 1350 nm": 3.3}, "mean_interband_ε2_from_800_to_2500_nm": 41}, "ground_state": {"method": "r²SCAN+rVV10", "program": "dft", "energy_above_hull_meV_per_atom": 87, "magnetic_order": "none"}, "notes_on_the_results": {"notes": ["The free electrons' plasma energy is 3.80 eV (3.2 across c and 4.8 along c). The plasmon is given for light polarised along c, where the crystal conducts best. That polarisation's ε₁ first rises through zero at 0.78 eV, but with an ε₂ of 59 that is too damped to count as a plasmon. The lowest zero that is sharp, or has little loss, is the plasmon at 17.98 eV.", "Up to 8 eV, the mean ε₂ of the transitions between bands has a local peak of 5.1 at 6.7 eV. For light polarised along c, the ε₂ of the transitions between bands is already over 1 at 0.3 eV, the lowest energy that is looked at, so no onset is given. A clear window, in which it stays under 1 just above the plasmon, is looked for only where the plasmon lies under 5 eV.", "At 633 nm, by axis, ε is 6.6 + 33i across c and −13 + 25i along c. Depending on the polarisation, it reflects 59% across c and 68% along c, a contrast of 10 points by the unrounded values.", "Between 0.5 and 5 eV, a small sphere of it in water absorbs with its most prominent peak at 4.92 eV, where its cross-section for each volume is 107 μm² per μm³ and ε is −2.7 + 4.4i. The sphere's plasmon needs ε₁ near −3.5 and a small ε₂.", "From 1.08 eV to 2.18 eV, ε₁ is negative for one polarisation and positive for another, and that is the widest of several such stretches. But to count as hyperbolic it has to be larger in size than ε₂ in both, and no such range is 0.05 eV wide. Within that stretch it comes nearest at 1.54 eV, where ε is 16 + 32i across c and −20 + 40i along c."]}, "run_times": {"this_property": ["r²SCAN+rVV10 single point with independent-particle optics (8 atoms, 324 k-points, 133 bands, k·p interpolation between the k-points): 1.8 min on 4 vCPUs (AMD EPYC)."]}}